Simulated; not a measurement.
{"formula": "Ni14CuGa", "space_group": "Amm2", "property": "electric field gradients and quadrupole couplings", "method": {"name": "r²SCAN", "program": "our DFT code", "known_error": "In our tests on 74 crystals, none a known magnet or with a U, 83 quadrupole couplings lay typically 10% from the measured ones, but small ones can be far off, and in four salts with nearly degenerate d orbitals Fe's Mössbauer splittings were mostly 1.6 to 3 times too large."}, "notes": ["The gradients are for atoms at rest. Vzz is the tensor's principal value of largest size. A coupling is the size of eQVzz/h, for the isotope's tabulated quadrupole moment Q (Stone, IAEA, INDC(NDS)-0833, 2021). A site's number counts its element's sites in the structure's order.", "The gradients are those of the magnetic state, whose order, uneven filling of the orbitals or slight distortion can give a site a gradient or an asymmetry that the structure's symmetry forbids. Where it makes a site's atoms differ, the largest is given. An NQR line leaves out the hyperfine field of that order, which would split it.", "The remaining notes are on the crystal's structure and ground state.", "r²SCAN can give a metal moments that are too large, or that the real one lacks, and can choose the wrong order."], "caution": "Some of these results are doubtful; see the notes after them.", "structure": {"cell": {"a": 8.111, "b": 4.949, "c": 8.552}, "sites": [["Ni", "2a", 0, 0, 0], ["Ni", "2a", 0, 0, 0.5001], ["Ni", "4c", 0.248, 0, 0.1662], ["Ni", "4c", 0.2486, 0, 0.666], ["Ni", "4d", 0, 0.2499, 0.7494], ["Ni", "4e", 0.5, 0.249, 0.0829], ["Ni", "8f", 0.247, 0.2498, 0.4171], ["Cu", "2b", 0.5, 0, 0.3336], ["Ga", "2b", 0.5, 0, 0.8336]], "relaxed_in": "r²SCAN", "starting_structure": "a calculated one from the Alexandria database"}, "values": {"sites": {"Ni1": {"Vzz_1e21_V_per_m2": -0.74, "asymmetry": 0.94, "isotope": "61Ni", "quadrupole_coupling_size_MHz": 2.9, "highest_NQR_line_MHz": 1.65}, "Ni2": {"Vzz_1e21_V_per_m2": 1.88, "asymmetry": 0.4, "isotope": "61Ni", "quadrupole_coupling_size_MHz": 7.36, "highest_NQR_line_MHz": 3.78}, "Ni3": {"Vzz_1e21_V_per_m2": -1.21, "asymmetry": 0.6, "isotope": "61Ni", "quadrupole_coupling_size_MHz": 4.73, "highest_NQR_line_MHz": 2.5}, "Ni4": {"Vzz_1e21_V_per_m2": -0.59, "asymmetry": 0.83, "isotope": "61Ni", "quadrupole_coupling_size_MHz": 2.31, "highest_NQR_line_MHz": 1.28}, "Ni5": {"Vzz_1e21_V_per_m2": -0.93, "asymmetry": 0.49, "isotope": "61Ni", "quadrupole_coupling_size_MHz": 3.66, "highest_NQR_line_MHz": 1.9}, "Ni6": {"Vzz_1e21_V_per_m2": -2.09, "asymmetry": 0.32, "isotope": "61Ni", "quadrupole_coupling_size_MHz": 8.18, "highest_NQR_line_MHz": 4.16}, "Ni7": {"Vzz_1e21_V_per_m2": -1.6, "asymmetry": 0.74, "isotope": "61Ni", "quadrupole_coupling_size_MHz": 6.28, "highest_NQR_line_MHz": 3.42}, "Cu": {"Vzz_1e21_V_per_m2": 2.81, "asymmetry": 0.48, "Vzz_axis": "along b (towards a neighbouring Ga)", "isotope": "63Cu", "quadrupole_coupling_size_MHz": 15.0, "highest_NQR_line_MHz": 7.77}, "Ga": {"Vzz_1e21_V_per_m2": 1.58, "asymmetry": 0.46, "isotope": "69Ga", "quadrupole_coupling_size_MHz": 6.52, "highest_NQR_line_MHz": 3.37}}}, "ground_state": {"method": "r²SCAN", "program": "our DFT code", "energy_above_hull_meV_per_atom": 39, "magnetic_order": "ferromagnetic"}, "notes_on_the_results": {"notes": ["By Löwdin's projections, Cu's d orbitals hold 9.73 electrons, and dxy + dx²−y² − (dxz + dyz)/2 − dz² is +0.03, with z along the axis of Vzz. These counts move charge from anions to cations, so they compare only between sites with like neighbours, and to about 0.03 electron. A positive imbalance makes Vzz more positive, but uneven p orbitals, which aren't counted, often outweigh it.", "The gradient at Ni1, Ni2, Ni3, Ni4, Ni5, Ni6 and Ni7 is less sure than the known error says. In our repeats of gradients over 0.3 × 10²¹ V/m² that passed our other checks, our DFT code's and VASP's sizes differed by over a quarter at 17 of 48 sites of Ni and 12 of 44 of Ir, against 4% of all others.", "At Ni1, Ni2, Ni3, Ni4, Ni5, Ni6, Ni7 and Ga, a coarser mesh of k-points may change the gradient by up to a quarter, or by 0.04 × 10²¹ V/m² where it is small.", "Where the asymmetry is near 1, Vzz's sign and axis say little."]}, "run_times": {"this_property": ["Our DFT code, r²SCAN single point with electric field gradients, 2 runs (16 atoms, spin-polarised): 4.0 min (1,080 k-points) and 4.0 min (480 k-points) on 16 vCPUs.", "Our DFT code, r²SCAN single point (16 atoms, 1,296 k-points, spin-polarised): 14 min on 16 vCPUs (Intel Xeon).", "Together these used 5.9 vCPU-hours."]}}